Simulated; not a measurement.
{"formula": "Gd3SbO3", "space_group": "C2/m", "property": "a calculation that gave no result", "of": {"calculation": "the electrons' response", "settings": {"functional": "hse06"}}, "method": {"name": "the electrons' response in HSE06, for the crystal as relaxed in r²SCAN", "program": "dft"}, "notes": ["The remaining notes are on the crystal's structure and ground state.", "r²SCAN can choose the wrong magnetic order, or give one to a crystal that really has none."], "structure": {"cell": {"a": 13.265, "b": 3.913, "c": 11.856, "beta": 118.58}, "sites": [["Gd", "4i", 0.1195, 0, 0.4423], ["Gd", "4i", 0.1286, 0, 0.8995], ["Gd", "4i", 0.3442, 0, 0.7932], ["Sb", "4i", 0.3796, 0, 0.3188], ["O", "4i", 0.0632, 0, 0.1969], ["O", "4i", 0.3105, 0, 0.5903], ["O", "4i", 0.338, 0, 0.9869]], "relaxed_in": "r²SCAN", "starting_structure": "a measured one from the Crystallography Open Database"}, "ground_state": {"method": "r²SCAN", "program": "dft", "energy_above_hull_meV_per_atom": 13, "magnetic_order": "antiferromagnetic"}, "notes_on_the_results": {"notes": ["It was stopped before it finished.", "The remaining notes are on the crystal's structure and ground state.", "At its size, the gap in r²SCAN is typically 20 to 40% too narrow, by our tests, and can be under half the real one."]}, "run_times": {"this_calculation": ["HSE06 single point (28 atoms, 18 k-points, spin-polarised): 75 s on 16 vCPUs (AMD EPYC).", "HSE06 DFPT permittivity and Born charges with their ground state, unfinished (28 atoms, 18 k-points, spin-polarised): 10 h on 32 vCPUs (Intel Xeon).", "Together these used 320 vCPU-hours."]}}